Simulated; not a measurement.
{"property": "capture of carriers at a defect's level", "host": "β-Ga₂O₃", "formula": "Ga2O3", "space_group": "C2/m", "defect": "K on a site of Ga", "symbol": "K_Ga", "level": "(+1/0)", "lies_on": "site 2 of Ga's 2 kinds (6 O at a mean 2.00 Å in the crystal)", "series": ["Capture at the levels of K_Ga in β-Ga₂O₃", "Capture at the (+1/0) level of K_Ga in β-Ga₂O₃, alone and with a neighbouring defect", "Capture at the (+1/0) level of defects on a site of Ga in β-Ga₂O₃", "Capture at the (+1/0) level of K on a cation's site, in several hosts"], "method": "Every value is calculated by DFT, and not measured, in our plane-wave PAW DFT code. Each is under its method's name: the screened hybrid HSE06; DD-r²SCAN, which is r²SCAN with a share of 1/ε∞ = 0.265 of unscreened exact exchange; the middle-range hybrid HISS; or plain r²SCAN, whose gap is too narrow. The cell has 170 sites, on r²SCAN's lattice, with one mean-value k-point and smooth cutoffs centred on 510 eV (HSE06 and HISS) and 540 eV (DD-r²SCAN and r²SCAN). Each charge's start came from a search of many sites, shapes and spins in r²SCAN and HSE06. HSE06 relaxed those starts. To find two states that a downhill path joins, one charge's structure is then given the other charge and relaxed. Each method relaxed both states at those spins, and followed each along the line through the minima, with closed shells kept unpolarised. Lower electronic states were searched for at both minima's structures, and not at the other points. The points take a looser SCF tolerance than the default, which moved a test's energy by under 0.2 meV. Where the carrier leaves its orbital on the defect, the difference of the two curves is extended as a straight line. Levels have Kumagai and Oba's correction (Phys. Rev. B 89, 195205), and count from that method's own band edges. The ions beyond the cell are added, as a second vibration that a point charge displaces, to the relaxation energies, Huang–Rhys factors, light, barriers and cross-sections. Cross-sections follow Alkauskas, Yan and Van de Walle (Phys. Rev. B 90, 075202), on each method's anharmonic curves. All take HSE06's electron–phonon coupling with the bands within 26 meV of the edge, uncorrected for the cell's charge, and a point charge's Sommerfeld factor at HSE06's harmonic mean mass. That analysis is by our own code. There is no spin–orbit coupling, dispersion term, vibrational entropy or narrowing of the gap by vibrations.", "lab_check": {"result": "This kind missed most of the marks that were set before it was compared with measurements. Only its levels passed. The figures are HSE06's, mostly for Si, Ge and GaN, and no gate oxide or silicon nitride was checked.", "levels": "Passed in HSE06 and DD-r²SCAN, and missed in the other two. 55 of 57 were found, and missed by 0.13 eV on average (10% of the gap), and by up to 0.67. DD-r²SCAN's missed by 0.13, HISS's by 0.18 and r²SCAN's by 0.28. Differences within a host missed by 0.14 eV, which is 90% of their mean size, though those over 0.2 eV had the right sign in 93% of pairs. The only three in oxides (Ga₂O₃ and ZnO) were all about 0.4 eV too shallow (34 to 71% of their depth). HSE06's gaps of GaN and AlN are 8% too narrow, and the other hybrids' 5 to 16% too wide. Oxides' gaps may be further off.", "relaxation_energies": "Missed. 20 were too large by 0.17 eV on average (53% of the measured mean), as an offset and not a factor, and the other hybrids' were larger still. In GaN about 0.07 eV of that comes from how the measured ones are defined. Changes within a host were good to 28%, and those over 0.1 eV had the right sign in 96% of pairs. Ten phonon energies were 37% too low, largely as they leave out the ions beyond the cell.", "light": "Missed. All 16 energies were too low, by 0.45 eV on average (17%; DD-r²SCAN's missed by 12% and HISS's by 11%) and by up to 1.3 in ZnO, though changes over 0.2 eV within a host all had the right sign. Ten widths in GaN were within 11% on average, but their order was unreliable.", "cross_sections": "Missed badly. 30 of 44 got a value. The 16 that release under three times their relaxation energy were off by a median factor of 10, and by up to 10⁵. The other 14 were off by a median factor of about 6,000, and by up to 10¹⁰ or more, nearly all too low, as were all 7 at attractive centres.", "barriers": "Missed. The cross-sections' own had a value for only 11, which missed by 0.02 eV on average, or as much as their size. Of the 16 classical barriers on the curves, 8 were under 0.1 eV, and the rest were 0.12 to 2.3 eV. So a high barrier or a small cross-section here doesn't show that the real capture is slow."}, "known_error": "A random sample, of 69 levels of 25 defects, was repeated in HSE06 in a cell about twice as large, at one k-point. In gaps over 2 eV the levels moved by 0.3% of the gap on average, the relaxation energies by 1.5% of their mean and the barriers by 5% of theirs. In narrower gaps those were 1.3%, 7% and 27%, the last mostly in a few cases. Cross-sections typically moved under twofold, but at worst by over 10⁵ (in Ge). By the later, fuller set of those repeats, about one in nine distances between the minima, and one in seven Huang–Rhys factors, moved by 10% or more. Searching 26 crossings in all coordinates changed their barriers by about 20% of their mean, and lowered 5 by over 0.1 eV. In a small cell, VASP's HSE06 repeated 172 sums of the two relaxation energies to 0.3% of their mean in the wider gaps, and to 0.5% in the narrower. In one more it ended in another electronic state, and was 55% higher. A barrier that rests on an extended curve is rough. Searching 47 defects again, with three times the random moves, found a state that was over 0.1 eV lower at 5 of their 154 stable charges (3%), all in oxides.", "definitions": "Q is the mass-weighted distance along the straight line from the higher charge's minimum (x = 0) to the lower's (x = 1). A charge's relaxation energy is its energy at the other's structure above its own minimum. Its phonon energy is from the cell's curvature along Q about that minimum, and its Huang–Rhys factor counts the phonons in its relaxation. A barrier on the curves is the least classical energy at which the two states meet, with the carrier at its band's edge. Tunnelling or a crossing off the line can make a real activation energy far lower, and a repulsive centre's field adds to it. Marcus's is (released − λ)²/4λ, for the mean relaxation energy λ, where the two are within twofold. A capture is inverted if it releases more than the final charge's relaxation energy. Light's energies are vertical ones, between the level and that band's edge. They're given where they lie in the gap and both charges keep the carrier on the defect, and don't show that it glows. A width is at half height, for a Gaussian. It takes one vibration along the line for all those in the cell, and so is narrower than they would give wherever soft and stiff ones both take part. A cross-section is for direct capture by many phonons alone, into one final structure, and is the coefficient over √(3kT/m), with the density-of-states mass. It leaves out capture through excited or hydrogen-like states, other vibrations, Auger capture and light, so a real one can be far larger. The carrier is taken to be in its band, though many oxides trap holes by themselves. A host's atom between the sites, with an empty site beside it, has sometimes just swung aside by about 1 Å, with its bonds whole. A small v is a vacancy.", "notes_with_values_in_HSE06_unless_they_name_another_method": ["In this host HSE06 traps a hole with no defect, about 0.24 eV from its band's edge. So a defect binds one only by as much as its level is deeper than that.", "Some of these results are doubtful; see the notes after them."], "band_gap_eV": {"HSE06": 4.21, "DD-r²SCAN": 5.54, "HISS": 5.39, "r²SCAN": 3.02}, "level_above_valence_band_eV": {"HSE06": 1.08, "DD-r²SCAN": 1.86, "HISS": 1.69, "r²SCAN": 0.33}, "distance_between_the_minima_u½Å": {"HSE06": 2.53, "DD-r²SCAN": 2.58, "HISS": 2.64, "r²SCAN": 2.33}, "longest_move_of_an_atom_Å": {"HSE06": 0.17, "DD-r²SCAN": 0.19, "HISS": 0.2, "r²SCAN": 0.18}, "part_of_each_relaxation_energy_from_ions_beyond_the_cell_eV": 0.3, "states": [{"charge": 1, "net_spin_μB": 1, "structure_in_HSE06": "One O lies between the sites, with 1 O at 1.45 Å, 1 Ga at 1.94 Å and 1 K at 2.53 Å. One K lies 0.48 Å from a 6-fold site of Ga, with 7 O at 2.30 to 2.84 Å. A 3-fold site of O is empty, 1.07 Å from the O and 1.56 Å from the K. Those two atoms are 2.53 Å apart. Of the host's other atoms, these have drawn apart: Ga–O from 1.94 to 2.71 Å.", "relaxation_is_a_rough_one_from_an_extended_curve_in": "r²SCAN", "relaxation_energy_eV": {"HSE06": 1.06, "DD-r²SCAN": 1.26, "HISS": 1.32, "r²SCAN": 0.61}, "phonon_energy_meV": {"HSE06": 32, "DD-r²SCAN": 33, "HISS": 34, "r²SCAN": 29}, "Huang_Rhys_factor": {"HSE06": 27.0, "DD-r²SCAN": 32.0, "HISS": 34.0, "r²SCAN": 14.0}}, {"charge": 0, "net_spin_μB": 0, "structure_in_HSE06": "One O lies between the sites, with 1 O at 1.45 Å, 1 Ga at 1.95 Å and 1 K at 2.53 Å. One K lies 0.48 Å from a 6-fold site of Ga, with 7 O at 2.31 to 2.88 Å. A 3-fold site of O is empty, 1.10 Å from the O and 1.53 Å from the K. Those two atoms are 2.53 Å apart. Of the host's other atoms, these have drawn apart: Ga–O from 1.94 to 2.68 Å.", "relaxation_energy_eV": {"HSE06": 1.3, "DD-r²SCAN": 1.37, "HISS": 1.42, "r²SCAN": 1.14}, "phonon_energy_meV": {"HSE06": 39, "DD-r²SCAN": 40, "HISS": 40, "r²SCAN": 37}, "Huang_Rhys_factor": {"HSE06": 30.0, "DD-r²SCAN": 31.0, "HISS": 32.0, "r²SCAN": 26.0}}], "electron_capture": {"reaction": "K_Ga(+1) + e⁻ → K_Ga(0)", "centre": "attractive", "energy_released_eV": {"HSE06": 3.13, "DD-r²SCAN": 3.68, "HISS": 3.7, "r²SCAN": 2.69}, "Marcus's_barrier_eV": {"HSE06": 0.81, "DD-r²SCAN": 1.07, "HISS": 0.99, "r²SCAN": 0.94}, "emitted_light_eV": {"HSE06": 1.83, "DD-r²SCAN": 2.31, "HISS": 2.28, "r²SCAN": 1.55}, "its_width_at_0_K_eV": {"HSE06": 0.58, "DD-r²SCAN": 0.58, "HISS": 0.59, "r²SCAN": 0.57}, "absorbed_light_that_frees_the_carrier_eV": {"HSE06": 4.19, "DD-r²SCAN": 4.94, "HISS": 5.02}, "doubts_on_the_cross_section": "An attractive centre often captures much faster through its hydrogen-like states.", "direct_multiphonon_cross_section_at_300_K_cm²": {"HSE06": 2e-22, "DD-r²SCAN": "under 1e-24", "HISS": "under 1e-24", "r²SCAN": 8e-21}, "in_HSE06": {"coupling_eV_per_u½Å": 0.0066, "coupling_taken_at": "K_Ga(+1)", "Sommerfeld_factor_at_300_K": 7.7, "coefficient_at_300_K_cm³_per_s": 4.5e-15, "cross_section_cm²": {"150 K": 1.1e-23, "450 K": 2.8e-21}, "its_activation_energy_near_300_K_eV": 0.15}}, "hole_capture": {"reaction": "K_Ga(0) + h⁺ → K_Ga(+1)", "centre": "neutral", "energy_released_eV": {"HSE06": 1.08, "DD-r²SCAN": 1.86, "HISS": 1.69, "r²SCAN": 0.33}, "barrier_rests_on_an_extended_curve_in": "HSE06, DD-r²SCAN, HISS and r²SCAN", "barrier_on_the_curves_eV": {"HSE06": 0.0, "DD-r²SCAN": 0.09, "HISS": 0.03, "r²SCAN": 0.04}, "Marcus's_barrier_eV": {"HSE06": 0.0, "DD-r²SCAN": 0.06, "HISS": 0.02, "r²SCAN": 0.08}, "emitted_light_eV": {"DD-r²SCAN": 0.6, "HISS": 0.37}, "absorbed_light_that_frees_the_carrier_eV": {"HSE06": 2.38, "DD-r²SCAN": 3.23, "HISS": 3.11, "r²SCAN": 1.47}, "direct_multiphonon_cross_section_at_300_K_cm²": {"HSE06": 2.3e-15, "DD-r²SCAN": 3e-16, "HISS": 1.2e-15, "r²SCAN": 8.1e-16}, "its_range_among_the_hybrids_in_decades": 0.9, "in_HSE06": {"coupling_eV_per_u½Å": 0.0093, "coupling_taken_at": "K_Ga(+1)", "Sommerfeld_factor_at_300_K": 1.0, "coefficient_at_300_K_cm³_per_s": 1.4e-08, "cross_section_cm²": {"150 K": 3.8e-15, "450 K": 1.7e-15}, "its_activation_energy_near_300_K_eV": -0.02}}, "agreement_between_methods": {"the_level_lies": {"in the gap's lower half": "HSE06, DD-r²SCAN, HISS and r²SCAN"}, "the_lower_barrier_on_the_curves_is": {"the hole's": "HSE06, DD-r²SCAN, HISS and r²SCAN"}, "the_electron's_capture_is": {"inverted": "HSE06, DD-r²SCAN, HISS and r²SCAN"}, "the_hole's_capture_is": {"inverted": "HSE06, DD-r²SCAN and HISS", "not inverted": "r²SCAN"}, "range_of_λ_among_the_hybrids_as_percent_of_its_mean": 15}, "atoms_in_HSE06": {"orbital_that_takes_the_carrier": "By Löwdin's projections at x = 0.5 and one k-point, which can make like atoms differ, it has 74% on O4 (mostly p) and 12% on O9 (mostly p), and 3% on the half of the atoms that is furthest from the defect.", "bonds_and_near_distances_that_change_most_Å_from_+1_to_0": ["Ga4–O4 2.065 → 1.852", "Ga4–O10 2.012 → 2.161", "Ga3–O4 1.903 → 1.777", "O9–Ga6 1.966 → 1.895", "Ga5–O7 2.079 → 2.029", "Ga3–O8 1.822 → 1.869"], "columns": "atom | place at x = 0, in Å from the defect's middle | move to x = 1, in Å | moments at x = 0 and 1, in μB | Bader charges likewise", "nearest_atoms": ["K1 | -0.39 1.12 0.66 | -0.02 -0.05 0.01 | 0.03 0.00 | 0.82 0.81", "O1 | 0.54 -0.87 -0.61 | 0.01 -0.02 -0.02 | 0.00 0.00 | -0.71 -0.71", "O2 | 1.82 -1.41 -1.02 | 0.01 -0.01 -0.01 | 0.00 0.00 | -0.74 -0.74", "Ga1 | -0.59 -0.33 -2.10 | -0.01 0.01 -0.01 | 0.00 0.00 | 1.97 1.96", "Ga2 | -0.54 -1.96 1.31 | -0.01 -0.01 0.02 | 0.00 0.00 | 2.03 2.02", "O3 | -2.69 1.27 0.76 | -0.02 0.00 0.01 | 0.00 0.00 | -1.34 -1.34", "O4 | 0.17 3.22 -0.33 | -0.05 -0.03 0.07 | 0.79 0.00 | -0.80 -1.34", "O5 | 1.65 1.25 1.94 | -0.01 -0.01 0.01 | 0.00 0.00 | -1.35 -1.34", "O6 | -0.62 -0.49 2.56 | 0.00 -0.03 0.03 | 0.00 0.00 | -1.33 -1.33", "O7 | -1.51 1.24 -1.95 | -0.01 0.00 -0.03 | 0.01 0.00 | -1.32 -1.32", "Ga3 | -0.62 2.84 -2.02 | 0.05 0.02 0.16 | 0.01 0.00 | 1.97 1.96", "Ga4 | -0.52 4.41 1.21 | 0.03 -0.10 -0.12 | 0.01 0.00 | 2.05 2.05", "O8 | 0.76 2.79 -3.21 | -0.01 0.01 0.03 | 0.00 0.00 | -1.34 -1.35", "Ga5 | -3.53 1.26 -2.44 | 0.04 0.01 -0.01 | 0.00 0.00 | 2.04 2.04", "O9 | 2.23 4.31 -1.27 | 0.16 0.05 -0.05 | 0.12 0.00 | -1.27 -1.33", "O10 | -0.69 5.90 2.54 | 0.01 0.00 -0.02 | 0.00 0.00 | -1.35 -1.34", "Ga6 | 2.62 5.83 -2.45 | 0.04 0.01 -0.01 | 0.00 0.00 | 2.05 2.06"]}, "curves_in_HSE06": {"columns": "x | Q in u½Å | the cell's energy in eV above its own minimum, of K_Ga(+1) | of K_Ga(0). Brackets mark a point that the curve leaves out, as one charge's electrons are changing their state there or before it, and a dash one that wasn't obtained.", "points": ["-1.82 | -4.60 | 2.613 | (6.605)", "-1.34 | -3.38 | 1.403 | 4.812", "-0.87 | -2.21 | 0.597 | 3.225", "-0.41 | -1.05 | 0.137 | 1.925", "0.00 | 0.00 | 0.000 | 1.006", "0.25 | 0.63 | 0.050 | 0.583", "0.50 | 1.27 | 0.204 | 0.268", "0.75 | 1.90 | 0.459 | 0.069", "1.00 | 2.53 | (0.761) | 0.000", "1.36 | 3.44 | (1.076) | 0.157", "1.69 | 4.29 | – | 0.623", "2.02 | 5.11 | – | 1.427", "2.34 | 5.92 | – | 2.634"]}, "host_crystal": {"primitive_cell_Å": ["0.0000 3.0398 0.0000", "-1.3888 0.0000 5.6410", "6.1283 -1.5199 0.0022"], "supercell_matrix": [[-2, -2, -1], [-4, 1, 0], [1, -1, -2]], "nearest_image_Å": 12.6, "means_over_directions_in_r²SCAN": {"optical_permittivity": 3.78, "static_permittivity": 11.0, "mean_longitudinal_optical_phonon_meV": 80}, "masses_of_one_band_and_valley_in_HSE06": {"electron": {"density_of_states": 0.27, "harmonic_mean": 0.27}, "hole": {"density_of_states": 3.7, "harmonic_mean": 3.6}}}, "notes_on_the_results": {"notes_with_values_in_HSE06_unless_they_name_another_method": ["The search for starts, in HSE06 or r²SCAN, met a state well under its own lowest K_Ga(+1), at this charge or another, in which the host had rearranged further or another defect had formed. That state wasn't taken as a start.", "In HSE06 the carrier changes its orbital on the defect between the minima. The curves keep to one orbital, so barriers beyond that change are less sure."]}, "run_times": ["HSE06 relaxation and search for lower electronic states in our DFT code, 3 runs (170 atoms): 22 to 51 s each on one H100.", "HSE06 in our DFT code: both charges' relaxations, the points of both curves, and the searches for lower electronic states (170 atoms): 206 s on one H100.", "HSE06 relaxation of the perfect supercell, and band edges in the primitive cell, in our DFT code (170 atoms): 19 s on one H200.", "HSE06 electron–phonon couplings with the band edges in our DFT code (170 atoms): 176 s on one H100.", "DD-r²SCAN in our DFT code: both charges' relaxations, the points of both curves, and the searches for lower electronic states (170 atoms): 288 s on one H100.", "DD-r²SCAN relaxation of the perfect supercell, and band edges in the primitive cell, in our DFT code (170 atoms): 17 s on one H200.", "HISS in our DFT code: both charges' relaxations, the points of both curves, and the searches for lower electronic states (170 atoms): 270 s on one H100.", "HISS relaxation of the perfect supercell, and band edges in the primitive cell, in our DFT code (170 atoms): 51 s on one H200.", "r²SCAN in our DFT code: both charges' relaxations, the points of both curves, and the searches for lower electronic states (170 atoms): 659 s on 32 vCPUs (AMD EPYC).", "r²SCAN relaxation of the perfect supercell, and band edges in the primitive cell, in our DFT code (170 atoms): 20 s on 32 vCPUs (AMD EPYC)."]}